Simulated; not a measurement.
{"formula": "CoGa", "space_group": "Pm-3m", "property": "magnetic moments under pressure", "method": {"name": "r²SCAN, from cells of slightly less and more volume with the shape and atoms relaxed, at 0 K", "program": "dft", "known_error": "In our tests of r²SCAN on three strongly magnetic metals, the net moment's fall with pressure was within 12% of the measured one in two of them, but three times too small in YFe₂, and in 29 crystals whose d ln m/d ln V was 1 or more, another meta-GGA found no magnetic order in half, and typically differed by a factor of two in the rest."}, "notes": ["The remaining notes are on the crystal's structure and ground state.", "r²SCAN can give a metal moments that are too large, or that the real one lacks, and can choose the wrong order."], "caution": "The crystal's structure or ground state is in some doubt; see the notes after the results.", "values": {"log_moment_slope_with_log_volume": 2.67, "hydrostatic_bulk_modulus_GPa": 183}, "structure": {"cell": {"a": 2.856}, "sites": [["Co", "1a", 0, 0, 0], ["Ga", "1b", 0.5, 0.5, 0.5]], "relaxed_in": "r²SCAN", "starting_structure": "a measured one from the Crystallography Open Database"}, "ground_state": {"method": "r²SCAN", "program": "dft", "energy_above_hull_meV_per_atom": 0, "magnetic_order": "antiferromagnetic"}, "notes_on_the_results": {"notes": ["With 2% less and more volume (steps of 0.02 in ln V), and the shape and atoms relaxed, in the same magnetic order, the pressure changes by +3.85 and −3.48 GPa, which is a bulk modulus of 183 GPa.", "The integral of the spin density's size, which is 0.42 μB per atom, changes by −5.22% when squeezed and by +5.45% when stretched, so d ln m/d ln V is 2.67.", "The remaining notes are on the crystal's structure and ground state.", "In its magnetic order, a distortion strains the crystal by up to 1.9%, which is averaged out in the structure that is given."]}, "run_times": {"this_property": ["r²SCAN relaxation in a fixed cell, 5 runs (4 atoms, 4,536 k-points, spin-polarised, 1 step): 16 to 21 s each on 16 vCPUs (AMD EPYC), summing to 92 s."]}}